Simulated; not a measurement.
{"formula": "C12H16N6NiO2S2", "space_group": "P-1", "property": "refractive index and optical absorption", "method": {"name": "r²SCAN+rVV10 by independent particles, moved to HSE06's gap, without excitons, local fields, phonons or spin–orbit coupling", "program": "dft", "known_error": "We have no test on magnets, and in our tests on 54 other crystals with direct gaps over 1.2 eV, it missed the refractive index measured below the gap by 3% on average."}, "notes": ["In a magnet one shift for all transitions is crude, and those within an ion's own shell, which colour many such crystals, are missing.", "The onsets share the error of HSE06's gap. In our tests on 44 magnetic insulators of 3d metals, HSE06 missed the measured gap, mostly an edge of absorption, by 0.7 eV on average, and was usually too wide.", "Coordinates of k are in the reciprocal axes of the conventional cell.", "The remaining notes are on the crystal's structure and ground state.", "Without a U, the gap in r²SCAN+rVV10 of a compound with moments on an open d shell can be several times too narrow.", "r²SCAN+rVV10 can choose the wrong magnetic order, or give one to a crystal that really has none."], "caution": "The crystal's structure or ground state is in some doubt; see the notes after the results.", "values": {"refractive_index_at_long_wavelengths": 1.79, "electronic_permittivity": 3.2, "refractive_index_at_589_nm": 1.84, "refractive_index_at_589_nm_by_polarisation": {"at 37° from c": 1.72, "at 38° from b": 1.82, "at 53° from c": 1.96}, "birefringence_at_long_wavelengths": 0.218, "birefringence_at_589_nm": 0.239, "abbe_number": 21, "onset_of_direct_absorption_at_1_per_μm_eV": 3.33, "onset_above_band_gap_eV": 0.1, "onset_of_direct_absorption_at_10_per_μm_eV": 4.87, "direct_absorption_at_589_nm_per_μm": 0, "efficiency_of_an_ideal_solar_cell_0.5_μm_thick_by_direct_absorption_percent": 1.9}, "structure": {"cell": {"a": 6.853, "b": 7.797, "c": 9.025, "alpha": 63.7, "beta": 68.02, "gamma": 81.92}, "sites": [["Ni", "1a", 0, 0, 0], ["C", "2i", 0.1313, 0.5974, 0.1777], ["C", "2i", 0.2099, 0.2632, 0.3682], ["C", "2i", 0.2111, 0.4173, 0.1947], ["C", "2i", 0.2203, 0.6994, 0.8805], ["C", "2i", 0.2926, 0.5187, 0.8976], ["C", "2i", 0.4277, 0.1962, 0.6965], ["O", "2i", 0.1279, 0.0209, 0.1677], ["N", "2i", 0.1354, 0.7365, 0.0224], ["N", "2i", 0.2567, 0.1368, 0.7926], ["N", "2i", 0.2874, 0.3788, 0.053], ["H", "2i", 0.0603, 0.6288, 0.2919], ["H", "2i", 0.0745, 0.1649, 0.4281], ["H", "2i", 0.1947, 0.9169, 0.242], ["H", "2i", 0.2021, 0.3222, 0.4593], ["H", "2i", 0.2205, 0.1353, 0.1122], ["H", "2i", 0.2255, 0.814, 0.7543], ["H", "2i", 0.3508, 0.1786, 0.351], ["H", "2i", 0.355, 0.4866, 0.7833], ["S", "2i", 0.3364, 0.719, 0.4386]], "relaxed_in": "r²SCAN+rVV10", "starting_structure": "a measured one from the Crystallography Open Database"}, "ground_state": {"method": "r²SCAN+rVV10", "program": "dft", "energy_above_hull_meV_per_atom": 201, "magnetic_order": "ferromagnetic", "kind_of_order_is_decided_in_this_method": false}, "notes_on_the_results": {"notes": ["Every transition is moved up by 1.04 eV, which makes the least direct gap 3.29 eV, as in HSE06. The band gap in HSE06 is 3.22 eV, and without a phonon or the flip of a spin nothing is absorbed between the two.", "The transition across r²SCAN+rVV10's least direct gap, at the zone-boundary point k = (0.5, 0.5, 0.5), is weak: its Kane energy 2|p|²/m is 0.09 eV, as a mean over polarisations. That is summed over the 2 transitions within about 0.03 eV of the lowest. The first transition at that point whose mean Kane energy is 1 eV or more lies 2.21 eV higher.", "Some polarisation reaches 1 per μm at 3.29 eV, and at 3.41 eV all of them do, a spread of 0.12 eV. The first polarisation lies at 30° from a and the last at 17° from b, 86° apart.", "Up to 10 eV, the mean ε₂, smoothed by 0.1 eV, has peaks of 2.7 at 5.3 eV, 6.3 at 7.0 eV and 2.5 at 8.3 eV.", "The remaining notes are on the crystal's structure and ground state.", "Its volume ends 7% smaller than in the measured structure from which it began. The calculation leaves out thermal and zero-point expansion.", "The magnetic order is undecided, since the lowest states are too close to rank with confidence."]}, "run_times": {"this_property": ["HSE06 single point with band energies (39 atoms, 3×3×3 k-mesh, bands at 8 k-points, spin-polarised): 65 s on 16 vCPUs (AMD EPYC).", "r²SCAN+rVV10 single point with independent-particle optics (39 atoms, 112 k-points, 170 bands, k·p interpolation between the k-points, spin-polarised): 82 s on 16 vCPUs (AMD EPYC).", "r²SCAN+rVV10 single point with independent-particle optics (39 atoms, 112 k-points, 1 k-point for the optics, 57 empty bands, spin-polarised): 81 s on 16 vCPUs (AMD EPYC).", "Together these used 61 vCPU-minutes."]}}